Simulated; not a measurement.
{"formula": "YZn3", "space_group": "Pnma", "property": "surface energy and work function", "of": {"face": "(1 0 0)", "termination": "Zn, with Zn at 0.81 Å beneath it as cut"}, "method": {"name": "r²SCAN on a slab", "program": "dft", "known_error": "In our r²SCAN tests, work functions were 0.2 eV too low on average and up to 0.7 (37 faces of 16 crystals), and five elements' mean surface energies within 21% of measurement; compounds' are untested."}, "notes": ["The surface stress is rough: in our test on one face of a metal, it went from 0.8 to 1.9 N/m with the mesh and the thickness.", "The cut isn't flat, but goes round some atoms.", "The cut breaks 27.6 Y–Zn (2.97 to 3.41 Å) and 23.0 Zn–Zn (2.54 to 3.09 Å) bonds per nm², for the two new faces together.", "The slab is bare and stoichiometric. A learned potential (PET-OMat) chose its cut and starting positions, from which r²SCAN relaxed it. A reconstruction may have been missed, and no other thickness was tried."], "structure": {"cell": {"a": 6.644, "b": 4.338, "c": 10.009}, "sites": [["Y", "4c", 0.2202, 0.25, 0.1601], ["Zn", "4c", 0.0845, 0.25, 0.8541], ["Zn", "4c", 0.2761, 0.25, 0.4554], ["Zn", "4c", 0.4619, 0.25, 0.8931]], "relaxed_in": "r²SCAN", "starting_structure": "a measured one from the Crystallography Open Database", "slab": {"atoms": 32, "thickness_A": 13.3, "surface_cell": {"a": 4.34, "b": 10.01, "gamma": 90.0}}}, "values": {"surface_energy_J_per_m2": 1.42, "work_function_eV": 3.66, "tensile_surface_stress_averaged_over_directions_N_per_m": 0.0, "outer_atoms_move_out_from_slab_middle_A": {"Zn": -0.25}}, "ground_state": {"method": "r²SCAN", "program": "dft", "energy_above_hull_meV_per_atom": 0, "magnetic_order": "none"}, "notes_on_the_results": {"notes": ["Another cut of this face gives 1.32 J/m², as the mean of its two sides.", "Another cut of this face gives 1.36 J/m², as the mean of its two sides."]}, "run_times": {"this_property": ["The learned potential PET-OMat, first guess at the structure, which DFT may not use (16 atoms): 11 s on 4 vCPUs (Intel Xeon).", "The learned potential PET-OMat, screening and relaxations of candidate slabs, 3 runs (at most 112 atoms): from 65 s (1 face) to 5.1 min (14 faces) on 16 vCPUs (AMD EPYC), summing to 7.4 min.", "r²SCAN relaxation in a fixed cell, 6 runs (cell with vacuum): from 26 s (32 atoms, 27 k-points, 5 steps) to 2.6 min (64 atoms, 20 k-points, 5 steps) on 16 vCPUs (AMD EPYC), summing to 5.9 min.", "r²SCAN single point, 10 runs: from 17 s (16 atoms, 819 k-points) to 2.1 min (64 atoms, 42 k-points, cell with vacuum) on 16 vCPUs (AMD EPYC), summing to 7.8 min.", "Together these used 5.6 vCPU-hours.", "These runs were for 6 cuts of its faces together."]}}